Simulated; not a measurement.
{"formula": "ZrNbAlC", "space_group": "P6_3mc", "property": "electric field gradients and quadrupole couplings", "method": {"name": "r²SCAN", "program": "dft", "known_error": "In our tests on 74 crystals, 83 quadrupole couplings of various elements lay typically 10% from the measured ones, and within 25% four times in five, though small ones can be far off."}, "notes": ["The gradients are for atoms at rest. Vzz is the tensor's principal value of largest size. A coupling is the size of eQVzz/h, for the isotope's tabulated quadrupole moment Q (Stone, IAEA, INDC(NDS)-0833, 2021)."], "caution": "Some of these results are doubtful; see the notes after them.", "structure": {"cell": {"a": 3.196, "c": 14.298}, "sites": [["Zr", "2b", "1/3", "2/3", 0], ["Nb", "2b", "1/3", "2/3", 0.3226], ["Al", "2b", "1/3", "2/3", 0.667], ["C", "2a", 0, 0, 0.4062]], "relaxed_in": "r²SCAN", "starting_structure": "a calculated one from the Open Quantum Materials Database"}, "values": {"sites": {"Zr": {"Vzz_1e21_V_per_m2": 5.02, "asymmetry": 0.0, "isotope": "91Zr", "quadrupole_coupling_size_MHz": 21.4, "highest_NQR_line_MHz": 6.41}, "Nb": {"Vzz_1e21_V_per_m2": 0.68, "asymmetry": 0.0, "isotope": "93Nb", "quadrupole_coupling_size_MHz": 5.29, "highest_NQR_line_MHz": 0.882}, "Al": {"Vzz_1e21_V_per_m2": -4.66, "asymmetry": 0.0, "Vzz_axis": "along c", "isotope": "27Al", "quadrupole_coupling_size_MHz": 16.5, "highest_NQR_line_MHz": 4.95}, "C": {"Vzz_1e21_V_per_m2": 0.11, "asymmetry": 0.0}}}, "ground_state": {"method": "r²SCAN", "program": "dft", "energy_above_hull_meV_per_atom": 47, "magnetic_order": "none"}, "notes_on_the_results": {"notes": ["By Löwdin's projections, Al's p orbital along the axis of Vzz holds 0.99 electrons, and the two across it 0.65 each on average. These counts move charge from anions to cations, so they compare only between sites with like neighbours, and to about 0.03 electron. In our tests such counts followed large changes of a gradient, but not always those of about 10%.", "At Zr, Nb and C, a coarser mesh of k-points may change the gradient by up to a quarter, or by 0.04 × 10²¹ V/m² where it is small."]}, "run_times": {"this_property": ["r²SCAN single point with electric field gradients (8 atoms, 4,056 k-points): 15 s on 16 vCPUs (AMD EPYC).", "r²SCAN single point with electric field gradients (8 atoms, 2,000 k-points): 20 s on 4 vCPUs (AMD EPYC).", "r²SCAN single point (8 atoms, 1,024 k-points): 21 s on 4 vCPUs (AMD EPYC).", "Together these used 6.7 vCPU-minutes."]}}